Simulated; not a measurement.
{"formula": "MnTiF6·6H2O", "space_group": "R-3", "property": "relaxed structure and formation energy", "method": {"name": "r²SCAN+U+rVV10 (U = 1.7 eV on Mn and 1.4 eV on Ti)", "program": "dft", "known_error": "On molecular and organic crystals with hydrogen in our tests, none with a Hubbard U, it put 14 formation energies 0.1 eV per atom below their measured enthalpies, and made volumes 5% too small, on average. Its competing phases and elements may have used any of our builds. Put on one zero, their energies agreed within 0.13 meV per atom in nine of ten, but about one magnetic run in fifty ended in another state."}, "notes": ["The hull is built from a list of measured and predicted phases of these elements, in the same method. Most of those were relaxed by a learned potential and then loosely by DFT, which in a few left the potential's cell as it was.", "The energies of the metals with a U, and of O₂, F₂ and Cl₂, each have a shift that is fitted to measured formation enthalpies.", "In our tests on fluorides of Cr and Co, the method favoured the metal's higher valence by about 0.2 eV per metal atom, which bears on the energy above the hull.", "The formation energy leaves out zero-point energy, which matters with so much hydrogen.", "A label such as H1 counts that element's sites, in the structure's order.", "In our tests on oxides of divalent Mn or Ni, the gap in r²SCAN with a U was mostly too narrow, by up to 1.8 eV.", "r²SCAN+U+rVV10 can choose the wrong magnetic order, or give one to a crystal that really has none."], "caution": "Some of these results are doubtful; see the notes after them.", "structure": {"cell": {"a": 9.576, "c": 9.806}, "sites": [["Mn", "3a", 0, 0, 0], ["Ti", "3b", 0, 0, 0.5], ["O", "18f", -0.0007, 0.1855, 0.1259], ["H", "18f", -0.0356, 0.1658, 0.2205], ["H", "18f", 0.0376, 0.4587, 0.7835], ["F", "18f", 0.0942, 0.9091, 0.6097]], "relaxed_in": "r²SCAN+U+rVV10 (U = 1.7 eV on Mn and 1.4 eV on Ti)", "before_relaxation": {"source": "a measured one from the Crystallography Open Database", "space_group": "R-3", "cell": {"a": 9.708, "c": 10.058}, "sites": [["Mn", "3a", 0, 0, 0], ["Ti", "3b", 0, 0, 0.5], ["O", "18f", 0.0135, 0.1875, 0.1252], ["H", "18f", 0.007, 0.187, 0.189], ["H", "18f", 0.0553, 0.4567, 0.7687], ["F", "18f", 0.0346, 0.8678, 0.6057]]}}, "values": {"formation_energy_eV_per_atom": -1.804, "energy_above_hull_meV_per_atom": 0, "band_gap_eV": 2.01, "gap_is_direct": true, "least_direct_gap_eV": 2.01, "density_g_per_cm3": 2.08, "volume_Å3_per_atom": 9.98, "magnetic_order": "ferromagnetic", "kind_of_order_is_decided_in_this_method": false, "net_moment_μB_per_formula_unit": 5.0, "dimensions_of_bonding": 0, "is_polar": false, "nearest_neighbours_Å": {"O–H": 0.97, "H–F": 1.75, "Ti–F": 1.87, "Mn–O": 2.17}, "neighbours": {"Mn": "6 O at 2.17 Å [MnO₆ octahedron]", "Ti": "6 F at 1.87 Å [TiF₆ octahedron]", "O": "2 H at 0.97 Å (109° apart) and 1 Mn at 2.17 Å", "H1": "1 O at 0.97 Å, facing 1 F at 1.79 Å (O–H···F 167°)", "H2": "1 O at 0.97 Å, facing 1 F at 1.75 Å (O–H···F 166°)", "F": "2 H at 1.75 and 1.79 Å (bonded to other atoms) and 1 Ti at 1.87 Å"}, "lowest_mixture_of_other_formulas": [{"formula": "H2O", "space_group": "R-3", "share_of_atoms": 0.692, "formation_energy_eV_per_atom": -1.085, "structure_is_from": "the Materials Project"}, {"formula": "MnTiF6", "space_group": "R-3", "share_of_atoms": 0.308, "formation_energy_eV_per_atom": -3.402, "structure_is_from": "our own calculations"}], "energy_above_that_mixture_meV_per_atom": -6}, "measured": ["The calculation began from the structure of COD 1529753 (Chattopadhyay et al., Journal of Physics C 21, 1321, 1988).", "Measured on MnTiF6(H2O)6 (R-3m): density 2.07 g/cm³ (pycnometry)."], "notes_on_the_results": {"notes": ["DFT reaches this structure both by itself and after a learned potential has taken the relaxation's first steps. No distortion of lower symmetry was looked for, except any that an order of spins or orbitals brings, so the crystal may be unstable against one.", "The lowest orders that were compared lie within 1 meV per magnetic atom of each other, so in this method the crystal would order only below about 10 K, if at all, unless other pairs of spins couple more strongly.", "The crystal's relaxation moved far from the starting structure.", "Its volume ends 5% smaller than in the measured structure from which it began. The calculation leaves out thermal and zero-point expansion.", "The strongest bonds, judged by their lengths, form separate MnO₆H₁₂ and TiF₆ groups, and the shortest contact between those is H–F at 1.75 Å. Between atoms other than H it is O–F at 2.70 Å.", "The formation energy is relative to Mn's fitted energy, Ti's fitted energy, O₂'s fitted energy, H₂ molecules and F₂'s fitted energy.", "Another structure of this formula, one from the Materials Project in space group R-3 too, lies 3 meV per atom above the crystal, which counts as a tie, and has nearly the same volume.", "The magnetic order is undecided, since the lowest states are too close to rank with confidence.", "Occupations of the d shells' natural orbitals, out of 1 for each spin, with U = 1.7 eV on Mn and 1.4 eV on Ti: Mn, majority 1.00 × 3, 0.99 × 2 and minority 0.08 × 2, 0.02 × 3; Ti, 0.26 × 2, 0.15 × 3 in both spins.", "The band gap is direct, at the zone-boundary point k = (0, 1, 0.5). Both edges of the gap belong to the majority spin. Here k is in the reciprocal axes of the conventional cell."]}, "run_times": {"relaxation_and_ground_state": ["The learned potential PET-OMat, first guess at the structure, which DFT may not use (26 atoms): 13 s on 4 vCPUs (AMD EPYC).", "r²SCAN+U+rVV10 single point, 7 runs (spin-polarised): from 5 s (26 atoms, 54 k-points, light settings) to 15 s (52 atoms, 32 k-points, light settings) on 16 vCPUs (AMD EPYC), summing to 63 s.", "r²SCAN+U+rVV10 relaxation, 5 runs (spin-polarised): from 13 s (26 atoms, 3×3×3 k-mesh, 7 steps) to 38 s (52 atoms, 80 k-points, 2 steps) on 16 vCPUs (AMD EPYC), summing to 1.9 min.", "r²SCAN+U+rVV10 single point with band energies, 2 runs (26 atoms, 160 k-points, spin-polarised): 10 s (bands at 10 k-points) and 15 s (bands at 62 k-points) on 16 vCPUs (AMD EPYC).", "Together these used 56 vCPU-minutes."]}}